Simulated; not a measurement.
{"material": "amorphous Zr₆₇La₂₅Ta₈ oxide", "nominal_atomic_percent": {"La": 8.58, "O": 65.69, "Ta": 2.74, "Zr": 22.98}, "how_its_cells_were_made": "The learned potential PET-MAD-S 1.6 cooled 6 melts of about 100 atoms (starting temperature 3300 to 4400 K) at 73 to 96 K/ps, with its pressure corrected to DFT's, to 45% of their starting temperature, and then to 300 K in a few ps. VASP, in r²SCAN+rVV10 without spin, then relaxed each glass's atoms and volume at 0 K. Springs kept the hot anions from pairing. So fast a quench leaves more disorder than a real glass has, and the composition may really crystallise or unmix.", "cell": "Number 1 of 6. One cell's values scatter about the glass's.", "atoms_in_the_cell": {"La": 9, "O": 67, "Ta": 3, "Zr": 23}, "structure": {"method": "A learned potential's quench, last relaxed in r²SCAN+rVV10 by our DFT code.", "cubic_cell_side_angstrom": 11.124, "positions_angstrom": {"La": [[7.66, 6.56, 10.68], [0.5, 7.27, 10.88], [5.53, 6.64, 2.58], [9.49, 5.33, 2.66], [8.89, 1.91, 11.08], [1.99, 7.84, 2.93], [9.17, 9.58, 8.5], [0.49, 1.6, 2.77], [1.24, 4.73, 5.01]], "O": [[10.72, 1.71, 6.05], [10.06, 9.55, 6.32], [8.8, 4.92, 6.33], [2.48, 9.81, 10.75], [3.73, 8.83, 8.56], [0.18, 5.47, 9.3], [3.32, 5.63, 3.71], [1.85, 2.53, 0.86], [11.06, 0.22, 7.99], [1.63, 5.17, 1.31], [5.28, 4.2, 2.23], [8.54, 5.12, 8.85], [10.19, 5.59, 0.45], [3.62, 6.0, 7.62], [7.76, 2.37, 7.01], [3.91, 9.27, 3.72], [2.39, 2.92, 3.74], [7.49, 5.84, 1.61], [9.29, 8.29, 10.6], [4.55, 10.4, 0.97], [7.15, 3.24, 10.13], [6.21, 5.27, 6.95], [2.28, 1.75, 7.02], [4.58, 1.54, 10.3], [4.3, 1.89, 1.76], [7.04, 7.96, 7.65], [8.35, 9.36, 2.02], [2.75, 0.3, 4.82], [7.41, 10.21, 5.17], [0.65, 6.5, 6.66], [0.04, 8.75, 1.6], [7.91, 1.56, 4.52], [2.28, 3.68, 9.14], [5.15, 3.73, 4.88], [10.57, 3.57, 4.06], [4.85, 10.21, 6.31], [5.82, 9.57, 9.97], [3.25, 7.71, 5.84], [10.32, 11.07, 4.13], [0.24, 6.57, 3.9], [3.06, 4.04, 6.2], [2.59, 6.95, 9.83], [5.26, 6.63, 10.05], [7.09, 10.82, 7.82], [9.46, 7.23, 7.28], [5.24, 1.25, 4.41], [10.89, 10.4, 10.38], [9.82, 0.4, 1.64], [1.12, 9.1, 4.8], [2.33, 0.12, 2.14], [4.95, 1.76, 7.03], [10.37, 3.13, 1.31], [7.9, 4.06, 4.01], [2.12, 1.04, 9.5], [3.99, 4.28, 0.19], [5.04, 3.81, 8.84], [6.45, 11.02, 2.58], [8.21, 10.75, 10.79], [3.54, 7.48, 1.29], [1.97, 9.9, 7.04], [10.96, 3.94, 7.01], [5.93, 6.78, 4.9], [0.63, 8.38, 8.74], [7.1, 2.37, 1.53], [6.12, 8.15, 0.9], [10.69, 2.7, 9.7], [8.85, 7.23, 4.63]], "Ta": [[10.17, 5.51, 7.83], [9.83, 9.8, 0.78], [3.23, 9.63, 5.52]], "Zr": [[0.55, 2.23, 7.99], [2.98, 0.71, 0.32], [2.3, 7.53, 7.75], [3.63, 2.25, 5.41], [7.56, 6.67, 6.12], [5.69, 9.33, 8.03], [5.57, 2.98, 0.32], [3.79, 5.32, 9.57], [6.63, 10.04, 0.79], [4.31, 0.04, 2.92], [3.65, 2.27, 8.59], [4.18, 8.41, 10.77], [8.35, 10.78, 3.6], [0.29, 10.89, 5.86], [9.18, 3.07, 5.44], [7.01, 3.85, 8.15], [4.48, 5.51, 5.76], [6.41, 2.89, 3.44], [10.61, 7.77, 5.44], [6.61, 0.72, 6.14], [0.49, 3.97, 11.11], [1.4, 10.26, 9.09], [3.14, 4.0, 2.1]]}}, "density": {"method": "The volume that VASP's r²SCAN+rVV10 gave after the learned potential's quench.", "known_error": "It was 4% from the measured density (root mean square) in 45 oxide glasses and dense films.", "g_per_cm3": 5.99}, "thermal_conductivity": {"method": "Calculated by the harmonic theory of Allen and Feldman, in r²SCAN+rVV10 without spin, by our plane-wave PAW DFT code. That relaxed the cell's atoms again at its volume, to 0.003 eV/Å, and found its force constants by perturbation theory, at 500 eV and Γ. They were interpolated to 4×4×4 wavevectors, with the long-ranged forces of the Born charges. A mode's diffusivity sums its couplings to the others by the heat flux, and we gave that sum's delta function a Gaussian's standard deviation of 1 meV, which is four spacings of the lower half of the modes. The modes have Bose–Einstein statistics, and the structure is frozen at every temperature. Anharmonicity, the long free paths of sound waves, any electrons' heat and a film's interfaces are left out.", "known_error": "It usually reads low, and it failed its check on films. For about 55 bulk oxide glasses at room temperature, it gave a median 0.8 of the measured value, and 0.65 to 1.1 for eight in ten. About a quarter of those were measured as diffusivities, which we multiplied by our own heat capacities. For 19 oxide and nitride films the median was 0.8 too, but that range was 0.5 to 1.6, and it predicted the changes between one laboratory's films no better than assuming none. In–Zn and In–Ga–Zn oxides read 0.45 to 0.75, and no oxide of Hf or Zr could be checked. Other temperatures are nearly unchecked, and the cold values can be much lower still, as Si₃N₄'s was at 100 K.", "at_300_k_w_per_m_k": 0.92, "along_x_y_and_z_at_300_k_w_per_m_k": [0.95, 0.847, 0.964], "by_temperature_w_per_m_k": {"100 K": 0.47, "150 K": 0.649, "200 K": 0.774, "250 K": 0.861, "300 K": 0.92, "400 K": 0.993, "500 K": 1.03, "600 K": 1.05}}, "dielectric_response": {"method": "Perturbation theory in r²SCAN+rVV10 by our DFT code, on a shifted 2×2×2 mesh, with the ions' part from the harmonic modes at Γ. One soft mode can dominate that part in a cell.", "known_error": "These weren't themselves checked against measurements. In 356 oxide cells both constants were a median 2% above those of a method in VASP, whose static constant erred by about 25% against measured oxides. That one was 1.6 to 1.8 times too high for five of nine films with much La or Zr, and only 0.4 to 0.6 of the four highest measured constants, those of Nb₂O₅, SrTa₂O₆, LaLuO₃ and a bismuth borate.", "electronic_dielectric_constant": 4.55, "static_dielectric_constant": 26.7, "mean_born_charges_e": {"La": 4.32, "O": -2.59, "Ta": 5.99, "Zr": 5.07}}, "run_times": ["r²SCAN+rVV10 relaxation, perturbation theory with a field and Allen–Feldman sums in our DFT code (102 atoms): 683 s on 16 vCPUs (AMD EPYC)."]}